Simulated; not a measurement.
{"formula": "GaSnO2Cl", "space_group": "P2_1/m", "property": "Mössbauer parameters", "of": {"nucleus": "119Sn"}, "method": {"name": "r²SCAN+rVV10", "program": "dft", "known_error": "In our tests its isomer shifts missed 27 measured ones by 0.12 mm/s on average, and its splittings were typically a quarter off, and too large for tin(II)."}, "notes": ["The parameters are for atoms at rest. Velocities are for the γ ray of 23.87 keV. The splitting has the sign of eQVzz, for the excited level's tabulated quadrupole moment Q of −132 mb (Stone, IAEA, INDC(NDS)-0833, 2021).", "The isomer shift is against CaSnO₃ or SnO₂, from the density at the nucleus by a straight line that is fitted to the measured shifts of 27 sites. How well it ranks similar crystals hasn't been tested.", "Spin–orbit coupling is left out, which can move the gradients at and beside Sn. In our tests it moved some heavy elements' by next to nothing, and Bi's in Bi₂Se₃ by over half.", "The remaining notes are on the crystal's structure and ground state.", "The gap in r²SCAN+rVV10 is typically 20 to 30% too narrow, by our tests."], "values": {"sites": {"Sn": {"isomer_shift_mm_per_s": 3.25, "quadrupole_splitting_mm_per_s": 1.56, "Vzz_1e21_V_per_m2": -18.6, "asymmetry": 0.3, "Vzz_axis": "at 48° to its shortest bond (to O)"}}}, "structure": {"cell": {"a": 7.18, "b": 3.819, "c": 7.329, "beta": 96.96}, "sites": [["Ga", "2e", 0.1412, 0.25, 0.0905], ["Sn", "2e", 0.6375, 0.25, 0.1774], ["O", "2e", 0.3702, 0.25, 0.9849], ["O", "2e", 0.8792, 0.25, 0.9983], ["Cl", "2e", 0.1901, 0.25, 0.3864]], "relaxed_in": "r²SCAN+rVV10", "starting_structure": "a calculated one from the Alexandria database"}, "ground_state": {"method": "r²SCAN+rVV10", "program": "dft", "energy_above_hull_meV_per_atom": 91, "magnetic_order": "none"}, "notes_on_the_results": {"notes": ["By Löwdin's projections, Sn's valence shell holds 1.69 s and 1.34 p electrons, of which the p orbital along the axis of Vzz holds 0.63 electrons, and the two across it 0.36 each on average. These counts move charge from anions to cations, so they compare only between sites with like neighbours, and to about 0.03 electron. In our tests such counts followed large changes of a gradient, but not always those of about 10%. In a few test crystals an s electron was worth about +3.6 mm/s of shift, and a p electron −0.4."]}, "run_times": {"this_property": ["r²SCAN+rVV10 single point with electric field gradients (10 atoms, 192 k-points): 31 s on 4 vCPUs (Intel Xeon).", "r²SCAN+rVV10 single point (10 atoms, 192 k-points): 41 s on 4 vCPUs (Intel Xeon).", "Together these used 4.8 vCPU-minutes."]}}